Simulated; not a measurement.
{"film": "amorphous Ga–Zn oxide (Ga:Zn = 1:5)", "defect": "an oxygen vacancy", "series": "Oxygen vacancies in amorphous Ga–Zn oxide (Ga:Zn = 1:5), from site to site", "method": "Plane-wave PAW DFT in our DFT code, at the one k-point (¼, ¼, ¼) and at the film's own fixed lattice. r²SCAN found the structures, with the middle of a smooth cutoff at 330 eV in the searches and then at 540 eV. HSE06, DD-PBE0 and HISS are single points at those structures, at 510 eV. DD-PBE0 has 1/ε∞ = 0.288 of exact exchange, by the film's calculated ε∞, and HISS is a double range-separated hybrid. An even number of electrons was relaxed without spin, and then tested for a lower magnetic state in r²SCAN, but in the hybrids only at saddles with a narrow gap. \"HSE06, relaxed\" is no single point, but has each structure converged again in HSE06. At each charge DFT relaxed starting structures about the site, and for a full shell that stayed there a learned potential proposed more. The lowest form at the site was taken, which needn't be the lowest in the cell. Where hops were searched, it then settled, step by step, into any lower minimum that it reaches with its electrons kept, either over less than 0.2 eV or, if that minimum is no hop away, by a way no higher than its lowest hop. Values are for the settled form unless they say otherwise. A vacancy lies at that O site of the perfect film which is left over when all O are matched to those by the least movement, so it can move while trapped electrons stay on some of the same metals. An ionised one often settles at another site, and its main level then includes that move. Annealing, which wasn't done, would let an ionised one find lower sites and the glass close up further about it, and so raise its levels. A formation energy has the Fermi level at the conduction edge, counts O from ½O₂ and H from ½H₂ at rest, and has Kumagai and Oba's correction for a charge's images. A level (q/q′) is the Fermi level at which those charges tie. Levels are counted from the same method's conduction edge in the perfect cell, with its atoms at rest, so a negative one is in the gap and a positive one in the band. That edge is at Γ, from a 2×2×2 mesh. Electrons that spread over more than a quarter of the atoms are the band's, and give no value. Atoms' shares and charges, lengths and harmonic wavenumbers are r²SCAN's. A free energy adds the ideal gas and three modes for each atom that comes or goes, and no other change in the film's vibrations or edges. To see whether the glass itself had relaxed, each full shell's form was undone, with any missing O put back in the best of up to 25 holes. A form one hop away wasn't, and may include such a gain. It's the end of one of the lowest few hops, and others may end lower. In, Ga and Zn count as bonded to O within 2.65, 2.35 and 2.5 Å, and to H within 2.45, 2.2 and 2.25. A bond to O is broken or made if it passes that by 0.15 Å on both sides. Coordinates are in Å from the O, the vacant site, the H or the middle of two H.", "film's_making": "The film is modelled by 7 cubic, periodic and stoichiometric cells of 150 atoms, with no surface and no hydrogen of their own. A learned potential cooled each from a melt, at 30 K/ps from 1,900 to 700 K, at no pressure. Most compositions were cooled more slowly, but those like this one then tend to crystallise. 1 more of this film's cells was dropped for beginning to crystallise. r²SCAN relaxed the cells to zero pressure, though a cube keeps a shear stress of about 1 GPa, and aged them: it put a vacancy (neutral, and +2) or a proton at each O, or a hydride beside each metal atom, relaxed, undid that and relaxed again, and kept any form that was over 0.04 eV lower with no O–O or metal–metal bond. A wider search can still find lower ones. A sputtered or ALD film isn't made so, and its structure may differ.", "known_errors": "At 34 sites r²SCAN's search was repeated with twice the effort and another seed. Of their 60 forms, 49 kept their energy within 0.05 eV. Seven came out lower, by up to 0.4 eV (about 30% of r²SCAN's gap), and four higher, by up to 0.75. Forms in five compositions were relaxed again in cells eight times as large, in r²SCAN at the lower cutoff and with no new search. Some bare vacancies then gave their electrons to the band, and fell by 0.4 to 1.5 eV (30% of r²SCAN's gap or more), so the small cell can hold forms that a film wouldn't. They were all three neutral ones whose filled level lay within 0.3 eV of the conduction edge, three of 13 from there to 0.7, and seven of nine at +1 within 0.6, but none of 13 deeper forms. With electrons kept at the defect, 39 levels moved by 0.05 eV (root mean square; 4% of that gap), and 81 formation energies by 0.06, but 20 others, in which more than five atoms move over 0.5 Å, by 0.18 (15%). At the same structures, 16 r²SCAN levels differed in VASP by 0.04 eV, and 40 formation energies by 0.07 (root mean squares; 3 and 5% of the gap). From each method's conduction edge, 29 levels lay on average 0.57 eV higher in r²SCAN than in the RPA with G₀W₀'s edge, and 0.40 higher in HSE06 (19 and 14% of G₀W₀'s gap). DD-PBE0's and HISS's differed from the RPA's by 2 and 5% of it (root mean squares), though their gaps are 17% wider. Where the ionised vacancy barely stays at its site, how far it settles depends on the search. ", "lab_check": "We found no measured thermodynamic level or formation energy of this defect in an amorphous film, so those and their trends with composition are unchecked. In crystalline ZnO, each method makes the vacancy deep, with no stable +1 charge, as is observed. Its filled level's depth there was 32% (1.0 eV) less than its absorption peak's energy in HSE06, which misses our bar of 0.8 eV, and 9 to 11% less in DD-PBE0 and HISS. With no bar set, 53 neutral vacancies' filled levels in amorphous InGaZnO₄ were compared with the mean optical depths of states in two sorts of transistor, which were put down to vacancies only by comparison with DFT. On average HSE06's were 17 and 31% too shallow, DD-PBE0's 36 and 13% too deep, and HISS's within 15%. HSE06's gap of amorphous InGaZnO₄ is 21% under measured ones, and DD-PBE0's and HISS's are 8 to 9% over.", "cell": {"atoms": "Ga12 Zn60 O78", "side_Å": 12.34, "film's_density_g/cm³": 5.27}, "site": "cell 5, site 128 (Zn4), an O that was chosen at random, apart from its cell's others", "that_O_in_the_perfect_film": {"its_metals_(and_how_many_O_each_has)": "Zn at 1.96 Å (4 O), Zn at 1.98 Å (5 O), Zn at 2.02 Å (4 O), Zn at 2.06 Å (4 O)", "Bader_charge_e": -1.28, "electron's_potential_energy_over_the_mean_at_O_eV": 0.18, "atoms_within_3.5_Å_xyz": "O 0.00 0.00 0.00; Zn 0.56 1.86 0.30; Zn 1.67 -1.00 -0.38; Zn -1.13 -0.67 1.53; Zn -1.75 0.05 -1.09; O -2.74 0.14 0.81; O -0.86 1.06 -2.53; O 2.29 0.08 -1.94; O 1.59 -2.14 1.42; O -0.86 2.58 1.49; O -0.06 -0.37 3.09; Zn 0.14 -3.13 0.67; Zn 0.74 -0.06 -3.17; O -1.76 -2.51 1.14; O 1.56 2.86 -1.01; O 1.84 2.10 2.01; O 1.44 -3.02 -0.97"}, "cell's_gap_eV": {"r²SCAN": 1.3, "HSE06": 2.52, "DD-PBE0": 3.59, "HISS": 3.4, "HSE06, relaxed": 2.54}, "calculated_static_permittivity_in_the_correction": 11.1, "charges": [{"charge": "+2", "starting_structures": "28, of which 2 went to another place or bonding", "has_settled_at_another_O_site": {"its_metals_(and_how_many_O_each_has)": "Zn at 1.93 Å (3 O), Zn at 1.94 Å (4 O), Zn at 1.95 Å (4 O), Zn at 2.15 Å (4 O)", "Bader_charge_e": -1.27, "electron's_potential_energy_over_the_mean_at_O_eV": 0.33}, "from_the_chosen_site_Å": 2.86, "film's_change": {"furthest_move": "O by 2.67 Å", "move_over_0.5_Å": "3 O and 4 Zn", "bonds_broken": "4 Zn–O", "bonds_made": "7 Zn–O"}, "atoms_within_3.5_Å_xyz": "Zn 1.69 -0.98 0.65; O 0.11 -2.15 0.53; Zn -1.73 -1.32 0.95; Zn -0.09 2.53 0.31; O 2.45 -0.34 -1.00; O -0.25 -1.62 -2.33; O -1.05 1.98 1.79; Zn 1.32 -0.55 -2.64; O -2.99 0.09 0.55; O -0.36 2.63 -1.55; O 1.92 2.41 0.43; Ga -0.06 -3.04 -1.13; Zn 2.68 1.67 -1.28; O 2.62 -0.54 2.23", "formation_energy_eV": {"r²SCAN": 3.25, "HSE06": 3.66, "DD-PBE0": 4.63, "HISS": 4.77, "HSE06, relaxed": 3.67}, "of_which_the_images'_correction_in_r²SCAN_eV": 0.55, "formation_energy_at_the_chosen_site,_before_it_settles_eV": {"r²SCAN": 3.74, "HSE06": 4.14, "DD-PBE0": 5.09, "HISS": 5.11, "HSE06, relaxed": 4.13}}, {"charge": "+1", "starting_structures": "4, of which 4 gave electrons to the conduction band", "no_form": "r²SCAN found none here, and the hybrids weren't tried."}, {"charge": "0", "starting_structures": "35, of which 9 gave electrons to the conduction band", "trapped_electrons": {"of_the_highest_filled_level": "Zn with 3 O has 16% (and gains 0.55 e), Zn with 3 O has 12% (and gains 0.37 e), Zn with 3 O has 11% (and gains 0.29 e)", "closest_of_those_metals": "Zn–Zn at 2.76 Å, against 3.41 in the perfect film"}, "film's_change": {"furthest_move": "O by 0.86 Å", "move_over_0.5_Å": "1 O and 2 Zn", "bonds_broken": "2 Zn–O"}, "atoms_within_3.5_Å_xyz": "Zn -0.77 -0.57 1.16; Zn 1.56 -0.82 -0.31; Zn 0.68 1.73 0.41; Zn -2.16 0.24 -1.18; O -2.52 0.25 0.76; O -0.93 1.04 -2.41; O 2.23 0.10 -1.94; O 0.00 -0.39 2.97; O -0.78 2.60 1.47; O -1.64 -2.40 1.06; Zn 0.69 -0.09 -3.18; Zn 0.24 -3.13 0.88; O 1.41 -2.91 -0.82; O 1.52 2.84 -0.96", "trapped_electrons'_Kohn–Sham_level_eV": {"r²SCAN": -1.12, "HSE06": -1.88, "DD-PBE0": -2.84, "HISS": -2.44, "HSE06, relaxed": -1.76}, "formation_energy_eV": {"r²SCAN": 3.92, "HSE06": 3.78, "DD-PBE0": 3.89, "HISS": 4.33, "HSE06, relaxed": 3.76}}], "level_(+2/0)_from_the_conduction_edge_eV": {"r²SCAN": 0.33, "HSE06": 0.06, "DD-PBE0": -0.37, "HISS": -0.22, "HSE06, relaxed": 0.05}, "stable_charge_at_the_conduction_edge,_before_any_hop": {"r²SCAN": "+2", "HSE06": "+2", "DD-PBE0": "0", "HISS": "0", "HSE06, relaxed": "+2"}, "those_methods_agree_on_it": false, "levels_with_every_charge_at_the_chosen_site_eV": {"(+2/0)": {"r²SCAN": 0.09, "HSE06": -0.18, "DD-PBE0": -0.6, "HISS": -0.39, "HSE06, relaxed": -0.18}}, "notes": ["At charge +2, the film doesn't go back once the defect is undone, but in r²SCAN stays 0.11 eV over where it began."], "note_on_the_runs": "A run of rough relaxations has up to four, with the time of all and the steps of the longest.", "run_times": ["rough r²SCAN relaxations of a search, in our DFT code, 36 runs (149 to 150 atoms): 62 to 1,080 s each on 4 vCPUs (AMD EPYC, Intel Xeon).", "relaxations with a learned potential, and not DFT, 2 runs (149 atoms): 5 to 7 s each on one shared H100.", "r²SCAN relaxation and single point, in our DFT code, 5 runs (149 to 150 atoms): 203 to 226 s each on 8 vCPUs (AMD EPYC, Intel Xeon).", "single points in HSE06, DD-PBE0, HISS, with the search for lower states, in our DFT code, 3 runs (149 atoms): 40 to 56 s each on one H100.", "HSE06 relaxation and single point, in our DFT code, 3 runs (149 atoms): 20 to 29 s each on one H100.", "the molecule O₂ in each method, in our DFT code (2 atoms): 270 s on 8 vCPUs (AMD EPYC).", "r²SCAN force constants by finite differences, in our DFT code (150 atoms): 287 s on 8 vCPUs (Intel Xeon).", "single points in HSE06, DD-PBE0, HISS, with the search for lower states, in our DFT code (150 atoms): 496 s on 16 vCPUs (AMD EPYC).", "HSE06 relaxation and single point, in our DFT code (150 atoms): 290 s on 16 vCPUs (AMD EPYC).", "single points in r²SCAN, HSE06, DD-PBE0, HISS, with the search for lower states, in our DFT code (150 atoms): 4,962 s on 16 vCPUs (Intel Xeon).", "single points in HSE06, with the search for lower states, in our DFT code (150 atoms): 33 s on one H100."]}